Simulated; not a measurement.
{"formula": "VMoO5", "space_group": "P1", "property": "refractive index and optical absorption", "method": {"name": "r²SCAN+U+rVV10 by independent particles, moved to HSE06's gap, without excitons, local fields, phonons or spin–orbit coupling", "program": "dft", "known_error": "We have no test on magnets, and in our tests on 54 other crystals with direct gaps over 1.2 eV, it missed the refractive index measured below the gap by 3% on average."}, "notes": ["In a magnet one shift for all transitions is crude, and those within an ion's own shell, which colour many such crystals, are missing.", "The onsets share the error of HSE06's gap. In our tests on 44 magnetic insulators of 3d metals, HSE06 missed the measured gap, mostly an edge of absorption, by 0.7 eV on average, and was usually too wide.", "Coordinates of k are in the reciprocal axes of the conventional cell.", "The remaining notes are on the crystal's structure and ground state.", "r²SCAN+U+rVV10 can choose the wrong magnetic order, or give one to a crystal that really has none.", "A U can give moments to a compound with one d electron that really has none, as it does the metal SrVO₃, and VO₂, whose ions really pair."], "caution": "Some of these results are doubtful; see the notes after them.", "values": {"refractive_index_at_long_wavelengths": 2.38, "electronic_permittivity": 5.68, "refractive_index_at_589_nm": 2.73, "refractive_index_at_589_nm_by_polarisation": {"at 43° from a": 2.41, "at 46° from c": 2.48, "at 20° from b": 3.23}, "birefringence_at_long_wavelengths": 0.341, "birefringence_at_589_nm": 0.82, "abbe_number": null, "onset_of_direct_absorption_at_1_per_μm_eV": 2.17, "onset_above_band_gap_eV": 0.32, "onset_of_direct_absorption_at_10_per_μm_eV": 2.45, "direct_absorption_at_589_nm_per_μm": 0.82, "efficiency_of_an_ideal_solar_cell_0.5_μm_thick_by_direct_absorption_percent": 17.6}, "structure": {"cell": {"a": 5.457, "b": 6.304, "c": 13.696, "alpha": 77.04, "beta": 91.87, "gamma": 77.76}, "sites": [["V", "1a", 0, 0, 0], ["V", "1a", 0.0585, 0.7925, 0.5796], ["V", "1a", 0.2034, 0.6016, 0.3926], ["V", "1a", 0.594, 0.7886, 0.1953], ["V", "1a", 0.6567, 0.5965, 0.7727], ["Mo", "1a", 0.2311, 0.4304, 0.9702], ["Mo", "1a", 0.4255, 0.1662, 0.8017], ["Mo", "1a", 0.4367, 0.0167, 0.3784], ["Mo", "1a", 0.8273, 0.3785, 0.5948], ["Mo", "1a", 0.829, 0.2137, 0.1743], ["O", "1a", -0.0399, 0.6733, 0.3143], ["O", "1a", -0.0046, 0.2795, 0.0449], ["O", "1a", 0.0619, 0.5193, 0.524], ["O", "1a", 0.0805, 0.1408, 0.2597], ["O", "1a", 0.1226, 0.7013, 0.9865], ["O", "1a", 0.1715, 0.2612, 0.7154], ["O", "1a", 0.2028, 0.8707, 0.4487], ["O", "1a", 0.2583, 0.1243, 0.9211], ["O", "1a", 0.3023, 0.7205, 0.659], ["O", "1a", 0.3297, 0.2966, 0.3873], ["O", "1a", 0.3504, 0.8805, 0.1153], ["O", "1a", 0.3985, 0.4695, 0.8514], ["O", "1a", 0.4488, 0.7385, 0.3175], ["O", "1a", 0.4853, 0.3333, 0.0574], ["O", "1a", 0.5367, 0.8945, 0.7865], ["O", "1a", 0.5683, 0.4661, 0.5122], ["O", "1a", 0.5817, 0.0783, 0.2504], ["O", "1a", 0.6976, 0.9258, 0.4604], ["O", "1a", 0.6606, 0.3191, 0.7248], ["O", "1a", 0.7045, 0.5194, 0.1824], ["O", "1a", 0.7634, 0.0723, 0.9158], ["O", "1a", 0.813, 0.6555, 0.6516], ["O", "1a", 0.8336, 0.939, 0.1235], ["O", "1a", 0.8939, 0.5233, 0.8572], ["O", "1a", 0.9338, 0.095, 0.5886]], "relaxed_in": "r²SCAN+U+rVV10 (U = 1 eV on V and 2.7 eV on Mo)", "starting_structure": "a calculated one from the Materials Project"}, "ground_state": {"method": "r²SCAN+U+rVV10", "program": "dft", "energy_above_hull_meV_per_atom": 32, "magnetic_order": "ferromagnetic"}, "notes_on_the_results": {"notes": ["Every transition is moved up by 0.86 eV, which makes the least direct gap 2.01 eV, as in HSE06. The band gap in HSE06 is 1.85 eV, and without phonons nothing is absorbed between the two.", "The transition across r²SCAN+U+rVV10's least direct gap, at a point near k = (−0.33, 0.25, 0.27), is forbidden or nearly so: its Kane energy 2|p|²/m is under 0.01 eV. The first transition at that point whose mean Kane energy is 1 eV or more lies 2.83 eV higher.", "Some polarisation reaches 1 per μm at 2.05 eV, and at 2.63 eV all of them do, a spread of 0.58 eV. The first polarisation lies at 8° from b and the last at 42° from a, 78° apart. In between, the strongest absorption falls back to 1.8 per μm, at 2.16 eV.", "Up to 9 eV, the mean ε₂, smoothed by 0.1 eV, has peaks of 3.5 at 2.8 eV and 8.1 at 5.5 eV.", "Light of 589 nm lies above the direct gap, so the index there is the real part of a complex one, which we haven't tested and which can change fast with the wavelength. The mean index rises by 0.2265 from 656 to 486 nm, for an Abbe number of 7.7, which doesn't count, since the crystal absorbs at or near those wavelengths.", "Sunlight (AM1.5G) offers 18.3 mA/cm² above the band gap of 1.85 eV, of which a film 500 nm thick on a mirror, with no reflection at its front, absorbs 12.4 by direct transitions. With only the radiative loss of a perfect absorber with that gap, a film's efficiency would be 17.6%.", "HSE06's run for the gap ends with other moments than the ground state's: the net moment per formula unit goes from 1.00 to 0.60 μB and some moments are opposed to the others.", "HSE06 can hold up moments and open a false gap in a compound of a 4d or 5d metal that is really a metal, as many ruthenates and molybdates are.", "The remaining notes are on the crystal's structure and ground state.", "The crystal's strongest bonds, judged by their lengths, formed layers before its relaxation, and now form a three-dimensional network.", "The crystal lies 32 meV per atom above another structure of this formula, one from our own calculations in space group P4/n.", "Another structure of this formula, one from the Materials Project in space group P4/n, lies 11 meV per atom below the crystal.", "The gap in r²SCAN+U+rVV10 may be too narrow, but a U on Mo or W can also open a gap in a crystal that is really a metal."]}, "run_times": {"this_property": ["HSE06 single point with band energies (35 atoms, 18 k-points, bands at 9 k-points, spin-polarised): 5.6 min on 16 vCPUs (Intel Xeon).", "r²SCAN+U+rVV10 single point with independent-particle optics (35 atoms, 96 k-points, 294 bands, k·p interpolation between the k-points, spin-polarised): 8.5 min on 16 vCPUs (Intel Xeon).", "r²SCAN+U+rVV10 single point with independent-particle optics (35 atoms, 96 k-points, 1 k-point for the optics, 94 empty bands, spin-polarised): 7.0 min on 16 vCPUs (Intel Xeon).", "Together these used 5.6 vCPU-hours."]}}